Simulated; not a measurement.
{"formula": "Mn2Pd6Pt", "space_group": "C2/m", "property": "magnetic ground state among collinear orders", "method": {"name": "r²SCAN", "program": "dft", "known_error": "On metals of V to Ni other than oxides and halides in our tests, it told rightly whether a magnet has a net moment or is an antiferromagnet in 82 of 96, made strong magnets' net moments 14% too large on average, and gave moments to 13 of 22 that have no magnetic order. Its competing phases and elements may have used any of our builds. Put on one zero, their energies agreed within 0.13 meV per atom in nine of ten, but about one magnetic run in fifty ended in another state."}, "notes": ["The moments are spins alone, and a site's is that within a sphere whose radius is about 0.4 of its atom's shortest bond.", "A label such as Pd1 counts that element's sites, in the structure's order.", "The values with spin–orbit coupling rest on a further run, with no atom moved and the spins started along c. All the others leave it out.", "Plain r²SCAN's moments in the antiferromagnetic metals that we tested were about right where the measured ones are large, but 1 to 2 μB too high where those are about 2 μB or less. Plain r²SCAN also gives moments, small or large, to many metals that have no magnetic order."], "caution": "Some of these results are doubtful; see the notes after them.", "structure": {"cell": {"a": 11.748, "b": 3.848, "c": 6.246, "beta": 108.34}, "sites": [["Mn", "4i", 0.443, 0, 0.6714], ["Pd", "4i", 0.1074, 0, 0.6633], ["Pd", "4i", 0.2207, 0, 0.3359], ["Pd", "4i", 0.3333, 0, 0.9982], ["Pt", "2a", 0, 0, 0]], "relaxed_in": "r²SCAN", "starting_structure": "a calculated one from the Alexandria database"}, "values": {"magnetic_order": "antiferromagnetic", "kind_of_order_is_decided_in_this_method": true, "net_moment_μB_per_formula_unit": 0.0, "site_moments_μB": {"Mn": [4.15, -4.15], "Pd1": [0.04, -0.04], "Pd2": [0.06, -0.06], "Pd3": [0.08, -0.08], "Pt": [0.12, -0.12]}, "with_spin_orbit": {"sizes_of_spin_moments_μB": {"Mn": 4.14}}, "without_it_on_the_same_k_points": {"sizes_of_spin_moments_μB": {"Mn": 4.14}}, "list_of_orders": [{"order": "the ground state's order (spins opposed in all of the Mn–Mn pairs at 2.92 Å, none at 3.84 Å, none at 3.86 Å and all at 4.78 Å)", "energy_meV_per_magnetic_atom": -42}, {"order": "spins opposed in all of the Mn–Mn pairs at 2.92 Å, none at 3.84 Å, all at 3.86 Å and all at 4.78 Å", "energy_meV_per_magnetic_atom": -41}, {"order": "spins opposed in all of the Mn–Mn pairs at 2.92 Å, all at 3.84 Å, none at 3.86 Å and half at 4.78 Å", "energy_meV_per_magnetic_atom": -33}, {"order": "spins opposed in all of the Mn–Mn pairs at 2.92 Å, none at 3.84 Å, none at 3.86 Å and none at 4.78 Å", "energy_meV_per_magnetic_atom": -32}, {"order": "parallel spins", "energy_meV_per_magnetic_atom": 0}]}, "ground_state": {"method": "r²SCAN", "program": "dft", "energy_above_hull_meV_per_atom": 12}, "notes_on_the_results": {"notes": ["By their coarse meshes of k-points, the list's energies can be several meV off.", "Spins are opposed in all of the Mn–Mn pairs at 2.86 Å and in none at 3.85 Å. The spins form (001) layers 2.0 to 3.9 Å apart, two up and two down.", "This is the lowest state found from 12 collinear starts. The list's distances and energies, per Mn, are from rougher runs with fewer k-points, on the structure relaxed from parallel spins. With the two compared states relaxed and with the full k-points, this state lies 42 meV per Mn below parallel spins. The list leaves out further states, from −32 up."]}}